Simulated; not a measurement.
{"formula": "Ba3Zr2O7", "space_group": "I4/mmm", "property": "large polarons", "method": {"name": "r²SCAN, by Fröhlich's model and Feynman's solution of it, from the band masses, the Born charges and the vibrations at Γ", "program": "dft", "known_error": "In our tests on six simple semiconductors and halides, the electrons' coupling lay within 20% of the value that follows from measurements in five (listed by Devreese, arXiv:cond-mat/0004497) and was half of it in CuCl (whose measured phonon we took from memory), and holes, edges of d or f bands and compounds of Pb, Bi or Po weren't tested."}, "notes": ["Masses are in electron masses, at the polar phonons' energy from each band edge, and α is the Fröhlich coupling. The model leaves out short-range forces, which can trap a carrier whatever its α.", "Here k is in the reciprocal vectors of the cell that is given.", "The remaining notes are on the crystal's structure and ground state.", "The gap in r²SCAN is typically 20 to 30% too narrow, by our tests."], "structure": {"cell": {"a": 4.203, "c": 21.854}, "sites": [["Ba", "2a", 0, 0, 0], ["Ba", "4e", 0, 0, 0.186], ["Zr", "4e", 0, 0, 0.4027], ["O", "2b", 0, 0, 0.5], ["O", "4e", 0, 0, 0.307], ["O", "8g", 0, 0.5, 0.0962]], "relaxed_in": "r²SCAN", "starting_structure": "a calculated one from the Materials Project"}, "values": {"electron_frohlich_coupling": 2.7, "electron_polaron_binding_meV": 180, "electron_polaron_mass_m_e": 1.3, "hole_frohlich_coupling": null, "hole_polaron_binding_meV": null, "hole_polaron_mass_m_e": null, "mean_longitudinal_polar_phonon_meV": 64}, "ground_state": {"method": "r²SCAN", "program": "dft", "energy_above_hull_meV_per_atom": 0, "magnetic_order": "none"}, "notes_on_the_results": {"notes": ["ε∞ is 4.27 and ε₀ is 38.1, and 1/ε∞ − 1/ε₀, as a mean over directions, is 0.207. The longitudinal polar modes that screen most lie between 47 and 83 meV.", "Electrons, at Γ: the conductivity mass is 0.57, and α uses ⟨√m⟩² = 0.79. Summed over the polar modes, α is 2.70, and with a mean phonon of 64 meV the length √(ħ/2mω) is 8.6 Å. The polaron is bound by 180 meV, and its mass is 1.3. With the band's anisotropy, the coupling adds to the polaron's mass, to first order, as α = 3.76 would in a round band. By direction and band, the masses run from about 0.38 to 26 or more, so one mass stands for them only roughly.", "Holes, at the zone-boundary point k = (0.5, 0.5, 0): the conductivity mass is 2.8, and α uses ⟨√m⟩² = 2.2. Summed over the polar modes, α is 4.52, and with a mean phonon of 64 meV the length √(ħ/2mω) is 5.3 Å. The polaron is bound by 309 meV, and its mass is 9.7. By direction and band, the masses run from about 1.2 to 7.1 or more, so one mass stands for them only roughly. So heavy a carrier, with so short a length, may really be a small polaron, which this model doesn't describe. The conductivity mass and the polaron's mass are unsure, since they depend on how the band is interpolated and averaged between the calculated directions. The band is no ellipsoid, and by a rough estimate its warping could change the polaron's mass by over a fifth. None of these numbers for the holes counts as a value, since in some directions their band turns back short of the energy at which its mass is fitted, so that the fitted masses jump from one direction to the next, and since in r²SCAN another valley at the zone-boundary point k = (0.5, 0, 0.5), or a flat stretch of the band, lies within 0.05 eV of their edge, and the model leaves that out.", "Each band within 0.12 eV of an edge is calculated out to 0.4 Å⁻¹ from it, and interpolated smoothly between the calculated directions. The conductivity mass is from the carriers' mean squared speed in those bands, by Boltzmann's weights. Their kT is set to two fifths of the phonons' energy, so that a parabolic band's current would be carried at that energy.", "For the coupling and the range of masses, a band is taken as a parabola in each direction, which understates α and the polaron's mass where it flattens further out. Where it doesn't reach the phonons' energy, the parabola is fitted where it comes nearest to that, and is rough. In the coupling, a split-off band counts by its Boltzmann factor at 300 K, or is left out if it's over 0.04 eV away and flat in some direction. A polaron's mass is the conductivity mass times the factor that Feynman's whole solution gives for the ellipsoid that best fits its band."]}, "run_times": {"this_property": ["r²SCAN DFPT Γ-point phonons, permittivity and Born charges with their ground state (12 atoms, 64 k-points, 128-point k-mesh for the field's response in a reduced basis): 2.3 min on 16 vCPUs (AMD EPYC).", "r²SCAN single point with band energies, 7 runs (12 atoms, 64 k-points): from 7 s (bands at 5 k-points) to 25 s (bands at 169 k-points) on 4 vCPUs, summing to 96 s.", "Together these used 43 vCPU-minutes."]}}